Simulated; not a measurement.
{"material": "amorphous SiO₂/largely crystalline HfO₂ with an oxide layer of 50% Ce and 50% Cs, at 3.6×10¹⁴ cations/cm²", "family": "thinner and thicker dipole layers between amorphous silica and largely crystalline hafnia", "design": {"dopant": "Ce", "codopant": "Cs", "share": 50, "cations": 4}, "added_cations_1e14_per_cm2": {"Ce": 1.81, "Cs": 1.81}, "method": "Learned potentials made this structure. NEP89 quenched the two films, and PET-MAD relaxed them, and then, with every mass set to 25 u, melted the middle of the stack at 5000 K, held it at 3200 K for 4.5 ps, cooled it to 1400 K in 9 ps and then to 100 K, and relaxed it. r²SCAN at 500 eV (PAW, Γ point, dipole correction) then relaxed it for up to 12 steps, towards 0.12 eV/Å. Atoms tagged 0 stayed where the potentials put them, and those tagged 2 moved as one body. The undoped stacks' and crystalline oxides' values were calculated beforehand in the DFT code, with the same PAW files. A threshold shift is the vacuum step of a blank, which is the same stack with a layer of HfO₂, less this stack's. The blank's layer has as many cations as this one. What HSE06 adds to the blank is taken from a blank with eight. No cell was tested for whether bonds still join the silica to the hafnia.", "check_against_measurements": "At this dose the method failed its check. With La, Al and Y, mean shifts from the blank were 0.165 V off, where predicting no shift gives 0.166, though the three came out in the measured order. From the stack with no layer, which wasn't the check's zero, they were 0.05 V off. The measured values were interpolated or scaled from other doses, and the other elements and quantities are unchecked at this one. No measured shift was compared for Ce. No measured shift was compared for Cs.", "limits": "There is no silicon channel, gate metal or fixed charge, and the layer was put at the interface by hand. The potentials have no explicit long-range electrostatics. PET-MAD's energies favour large dipoles more than r²SCAN's do, so it probably exaggerates differences between layers. The slab's free faces can set its gap. The melt's height is fixed by an assumed volume for each oxide, which the added thickness mostly repeats.", "note": "This is one small glass. Its step scatters from glass to glass by 0.6 to 1.2 V, depending on the layer, so only the mean of many is a prediction. A state's shares are as the DFT code divides it among the atoms, and another division would give other shares.", "zero_of_the_shifts": "The blank only adds HfO₂ to HfO₂, which should shift nothing, yet its vacuum step lies 0.21 ± 0.05 V from that of the stack with no layer, for an unknown cause. So the zero of these shifts is unsure by about that much, and those from the blank were mostly more negative than the measured ones.", "threshold_shift_of_all_cells_V": {"mean": -0.886, "standard_error": 0.075, "cells": 119, "mean_from_the_stack_with_no_layer": -0.658}, "r2SCAN": {"vacuum_step_hafnia_less_silica_eV": -0.491, "slab_gap_eV": 0.657, "highest_filled_state_shares": {"O": 0.95, "Si": 0.0, "Hf": 0.05, "Ce": 0.0, "Cs": 0.0}, "lowest_empty_state_shares": {"O": 0.04, "Si": 0.0, "Hf": 0.0, "Ce": 0.96, "Cs": 0.0}, "threshold_shift_V": -0.837, "largest_force_left_eV_per_angstrom": 0.111, "dopants": {"Ce": {"effective_coordination_number": 4.98, "oxygen_bond_angstrom": 2.238, "share_of_its_oxygens_on_Si": 0.73, "share_of_its_oxygens_on_Hf": 0.45}, "Cs": {"effective_coordination_number": 5.05, "oxygen_bond_angstrom": 3.135, "share_of_its_oxygens_on_Si": 0.6, "share_of_its_oxygens_on_Hf": 0.5}}, "Si_O_Si_bridges": 43, "oxygens_on_one_Si": 10, "O_O_bonds": 0}, "structure_from_the_learned_potentials": {"cell_angstrom": [10.5, 10.5, 28.0], "elements": "O Si O O Si O O O Si O O O Si Si O O Si O O Si Si Si O O O O O O O Si Si O O Si O Si Si O Si O O O O O O O Si O O Si O Si O Si O Si O O O Si O O O Si O O Si Si O O O O O O Hf O O Hf O Hf O Hf O O Hf O O O O O O Hf O O Hf Hf O O Hf O Hf O O O O O O Hf Hf Hf O Hf O Hf Hf O Hf O O O O Hf O O O Hf Hf O O Hf O O O Hf O O Hf O O O Hf O O O Ce O O Ce O Cs O Cs O", "tags": "111010011110011110000000011011011100110100001000111110100110100100001011222122221211212122112121111122112111112221121122112212211222121112221221111111111", "positions_angstrom": [[0.577, 8.311, 12.156], [9.731, 9.198, 11.92], [5.957, 6.156, 9.014], [5.727, 4.44, 7.218], [4.133, 8.083, 11.535], [9.86, 3.636, 5.819], [4.069, 10.345, 7.557], [7.452, 7.842, 10.248], [1.996, 2.697, 10.172], [7.106, 3.996, 9.69], [5.619, 7.748, 12.201], [3.89, 1.062, 5.215], [5.192, 7.603, 6.003], [5.891, 0.976, 11.072], [1.546, 4.088, 9.435], [3.293, 5.717, 8.951], [1.68, 5.674, 9.074], [2.062, 2.992, 5.568], [9.553, 6.292, 5.977], [6.739, 4.906, 8.376], [4.602, 10.347, 6.012], [10.162, 10.208, 6.445], [0.714, 2.523, 7.755], [4.682, 3.587, 5.131], [3.867, 2.398, 7.473], [8.341, 8.494, 12.559], [2.159, 0.486, 13.25], [0.279, 1.008, 5.647], [8.875, 2.162, 9.156], [8.481, 8.626, 9.263], [3.622, 2.554, 5.854], [1.155, 6.512, 10.354], [4.73, 1.303, 12.201], [6.965, 8.506, 11.646], [6.201, 0.14, 6.18], [4.479, 6.776, 8.846], [1.337, 6.835, 11.959], [0.696, 1.634, 10.143], [4.22, 1.172, 8.499], [3.114, 1.674, 9.612], [7.399, 4.626, 5.243], [4.439, 8.884, 5.305], [8.222, 4.952, 7.69], [5.248, 6.187, 5.208], [5.496, 1.022, 9.474], [1.017, 6.368, 7.684], [5.783, 4.693, 5.626], [9.318, 7.638, 8.312], [1.522, 7.998, 16.947], [1.661, 1.634, 15.924], [3.68, 9.608, 11.637], [3.698, 0.191, 12.859], [9.854, 0.161, 12.565], [8.778, 4.847, 6.143], [6.515, 10.023, 11.391], [7.301, 9.563, 6.682], [8.658, 9.953, 5.904], [2.1, 2.964, 11.752], [2.98, 7.158, 12.198], [10.303, 7.266, 7.068], [7.087, 2.014, 11.263], [10.142, 0.188, 7.999], [4.367, 7.405, 7.373], [8.138, 2.93, 10.421], [7.586, 9.566, 8.285], [0.325, 8.695, 6.414], [10.347, 1.604, 8.766], [0.586, 2.57, 6.139], [9.25, 3.305, 11.538], [6.732, 8.081, 6.28], [9.468, 9.378, 10.313], [4.276, 7.903, 9.948], [8.748, 9.492, 20.855], [5.249, 6.769, 21.054], [1.75, 8.243, 22.44], [1.743, 5.45, 17.295], [3.491, 1.847, 22.864], [10.495, 0.407, 21.334], [5.242, 4.24, 20.857], [10.496, 5.656, 21.341], [9.306, 5.195, 17.013], [5.251, 8.242, 22.444], [5.524, 2.467, 17.638], [4.677, 5.192, 16.942], [6.997, 0.405, 21.341], [6.925, 10.462, 15.483], [6.994, 1.845, 22.869], [6.981, 10.351, 19.001], [10.499, 9.538, 22.807], [1.747, 6.768, 21.052], [0.54, 2.06, 14.869], [8.826, 4.089, 18.606], [1.745, 1.519, 21.048], [0.107, 8.151, 19.047], [8.743, 2.992, 22.445], [3.432, 6.673, 17.39], [3.615, 5.6, 19.237], [4.978, 10.446, 17.111], [8.507, 9.078, 15.582], [8.063, 2.63, 17.545], [1.743, 2.991, 22.441], [7.002, 9.538, 22.817], [10.412, 3.016, 19.09], [1.749, 0.05, 16.56], [3.498, 7.099, 22.864], [8.848, 10.499, 17.072], [3.393, 0.218, 19.117], [7.028, 1.04, 17.23], [9.019, 9.418, 18.756], [3.712, 1.632, 17.574], [10.495, 1.844, 22.865], [3.496, 5.656, 21.339], [8.748, 6.769, 21.053], [5.381, 8.906, 15.576], [1.635, 9.438, 18.573], [8.746, 1.522, 21.052], [1.58, 3.941, 18.766], [6.989, 5.061, 19.172], [3.501, 9.541, 22.815], [10.5, 7.096, 22.868], [8.841, 7.972, 17.238], [0.015, 6.637, 17.612], [5.254, 9.489, 20.859], [5.247, 1.518, 21.055], [3.471, 3.055, 18.978], [8.75, 8.242, 22.442], [6.996, 5.654, 21.342], [0.055, 0.139, 19.195], [5.436, 7.921, 17.452], [3.496, 0.405, 21.338], [6.986, 4.287, 22.818], [1.753, 9.49, 20.854], [3.659, 7.671, 15.503], [5.243, 2.993, 22.443], [1.687, 2.422, 17.35], [3.275, 8.208, 18.83], [4.99, 9.281, 18.783], [8.737, 4.241, 20.86], [7.0, 7.095, 22.869], [1.743, 4.24, 20.858], [5.159, 4.312, 18.643], [10.488, 4.287, 22.814], [3.492, 4.29, 22.815], [10.313, 8.764, 14.798], [1.859, 8.874, 14.839], [3.247, 1.888, 15.581], [4.248, 9.87, 14.161], [0.362, 2.011, 12.668], [6.979, 7.929, 15.015], [8.689, 5.315, 14.059], [0.025, 5.521, 19.268], [3.665, 4.502, 14.021], [0.909, 5.825, 13.07]]}, "structure_after_r2SCAN": {"cell_angstrom": [10.5, 10.5, 28.0], "elements": "O Si O O Si O O O Si O O O Si Si O O Si O O Si Si Si O O O O O O O Si Si O O Si O Si Si O Si O O O O O O O Si O O Si O Si O Si O Si O O O Si O O O Si O O Si Si O O O O O O Hf O O Hf O Hf O Hf O O Hf O O O O O O Hf O O Hf Hf O O Hf O Hf O O O O O O Hf Hf Hf O Hf O Hf Hf O Hf O O O O Hf O O O Hf Hf O O Hf O O O Hf O O Hf O O O Hf O O O Ce O O Ce O Cs O Cs O", "tags": "111010011110011110000000011011011100110100001000111110100110100100001011222122221211212122112121111122112111112221121122112212211222121112221221111111111", "positions_angstrom": [[0.536, 8.399, 12.153], [9.704, 9.312, 11.905], [5.961, 6.16, 9.012], [5.727, 4.44, 7.218], [4.088, 8.163, 11.5], [9.86, 3.636, 5.819], [4.069, 10.345, 7.557], [7.441, 7.868, 10.259], [2.009, 2.741, 10.122], [7.071, 3.989, 9.675], [5.569, 7.839, 12.186], [3.89, 1.062, 5.215], [5.192, 7.603, 6.003], [5.912, 1.051, 10.999], [1.528, 4.115, 9.378], [3.291, 5.726, 8.981], [1.673, 5.708, 9.072], [2.062, 2.992, 5.568], [9.553, 6.292, 5.977], [6.739, 4.906, 8.376], [4.602, 10.347, 6.012], [10.162, 10.208, 6.445], [0.714, 2.523, 7.755], [4.682, 3.587, 5.131], [3.867, 2.398, 7.473], [8.307, 8.624, 12.537], [2.074, 0.7, 13.053], [0.279, 1.008, 5.647], [8.873, 2.17, 9.128], [8.48, 8.63, 9.264], [3.622, 2.554, 5.854], [1.126, 6.581, 10.316], [4.683, 1.454, 12.004], [6.928, 8.577, 11.63], [6.201, 0.14, 6.18], [4.479, 6.776, 8.846], [1.286, 6.918, 11.922], [0.7, 1.68, 10.136], [4.22, 1.172, 8.499], [3.103, 1.665, 9.6], [7.399, 4.626, 5.243], [4.439, 8.884, 5.305], [8.222, 4.952, 7.69], [5.248, 6.187, 5.208], [5.547, 1.1, 9.4], [1.017, 6.368, 7.684], [5.783, 4.693, 5.626], [9.318, 7.638, 8.312], [1.424, 8.552, 16.854], [1.479, 2.109, 15.843], [3.617, 9.688, 11.59], [3.624, 0.4, 12.682], [9.83, 0.297, 12.498], [8.778, 4.847, 6.143], [6.457, 10.079, 11.34], [7.301, 9.563, 6.682], [8.658, 9.953, 5.904], [2.12, 3.082, 11.684], [2.925, 7.242, 12.144], [10.303, 7.266, 7.068], [7.148, 2.026, 11.251], [10.142, 0.188, 7.999], [4.367, 7.405, 7.373], [8.141, 2.963, 10.373], [7.586, 9.566, 8.285], [0.325, 8.695, 6.414], [10.347, 1.604, 8.766], [0.586, 2.57, 6.139], [9.254, 3.434, 11.44], [6.732, 8.081, 6.28], [9.456, 9.425, 10.289], [4.278, 7.937, 9.922], [8.594, 10.107, 20.708], [5.094, 7.384, 20.907], [1.595, 8.859, 22.293], [1.586, 6.025, 17.153], [3.336, 2.463, 22.717], [10.341, 1.022, 21.187], [5.087, 4.855, 20.711], [10.341, 6.271, 21.194], [9.143, 5.79, 16.86], [5.096, 8.858, 22.298], [5.368, 3.048, 17.443], [4.528, 5.765, 16.802], [6.842, 1.02, 21.194], [6.796, 10.969, 15.331], [6.84, 2.46, 22.722], [6.839, 10.979, 18.852], [10.344, 10.154, 22.66], [1.592, 7.384, 20.905], [0.335, 2.348, 14.752], [8.664, 4.68, 18.454], [1.591, 2.135, 20.901], [-0.052, 8.739, 18.909], [8.588, 3.607, 22.298], [3.275, 7.236, 17.302], [3.464, 6.173, 19.093], [4.847, 11.01, 16.965], [8.398, 9.587, 15.455], [7.911, 3.215, 17.373], [1.589, 3.606, 22.294], [6.847, 10.154, 22.67], [10.262, 3.608, 18.92], [1.546, 0.568, 16.526], [3.344, 7.714, 22.717], [8.71, 11.064, 16.906], [3.258, 0.819, 18.978], [6.893, 1.612, 17.058], [8.873, 10.029, 18.62], [3.575, 2.198, 17.428], [10.341, 2.46, 22.718], [3.342, 6.271, 21.192], [8.593, 7.385, 20.906], [5.299, 9.409, 15.501], [1.49, 10.002, 18.497], [8.591, 2.137, 20.905], [1.43, 4.525, 18.625], [6.832, 5.64, 19.013], [3.346, 10.157, 22.668], [10.345, 7.712, 22.721], [8.678, 8.553, 17.142], [-0.142, 7.221, 17.469], [5.099, 10.105, 20.712], [5.092, 2.133, 20.908], [3.32, 3.626, 18.821], [8.595, 8.858, 22.295], [6.841, 6.27, 21.195], [-0.092, 0.736, 19.052], [5.309, 8.48, 17.366], [3.341, 1.021, 21.191], [6.832, 4.903, 22.672], [1.598, 10.106, 20.707], [3.516, 8.204, 15.398], [5.088, 3.608, 22.296], [1.555, 3.046, 17.156], [3.15, 8.796, 18.728], [4.85, 9.875, 18.658], [8.583, 4.857, 20.714], [6.846, 7.71, 22.722], [1.589, 4.855, 20.711], [5.012, 4.877, 18.491], [10.334, 4.902, 22.668], [3.337, 4.906, 22.669], [10.216, 9.084, 14.755], [1.761, 9.399, 14.804], [3.046, 2.287, 15.408], [4.175, 10.273, 14.058], [0.313, 2.223, 12.572], [6.882, 8.425, 14.929], [8.57, 5.608, 14.013], [-0.142, 6.117, 19.114], [3.597, 4.845, 13.99], [0.824, 5.857, 12.967]]}, "run_times": ["melt and quench of 2 cells with the learned potential PET-MAD, 64 runs (153 atoms): 3,071 to 5,132 s each on 4 vCPUs (AMD EPYC, Intel Xeon).", "r²SCAN relaxation, 125 runs (153 atoms): 310 to 4,930 s each on 16 vCPUs (AMD EPYC, Intel Xeon).", "HSE06 single point, 4 runs (153 atoms): 398 to 984 s each on 16 vCPUs (AMD EPYC, Intel Xeon).", "r²SCAN relaxation, with no result as it passed its time limit: 21,604 s on 16 vCPUs (AMD EPYC)."]}